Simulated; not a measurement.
{"formula": "Mg4Te3Se", "space_group": "R3m", "property": "electronic permittivity and Born charges", "method": {"name": "HSE06 perturbation theory, with the ions held, on the structure from r²SCAN+rVV10", "program": "dft", "known_error": "In our tests of HSE06 on 19 crystals without moments, the electronic permittivity was typically 2% from the measured one, and at worst 35% too low."}, "notes": ["Those differ slightly, which adds to the error of any difference between the runs, and can by itself fail a check.", "The indices and the reflectance, at normal incidence, hold well below the gap and above the vibrations, and the polarisability is by Clausius and Mossotti's relation. A single permittivity is a mean over directions, and the single index and the reflectance follow from the mean electronic permittivity. The principal indices are listed lowest first, and the birefringence is their spread.", "Tensors have x along a and y in the plane of a and b, and a Born tensor is that of the atom at its site's listed position, with a row for each direction of the field. An element's sites are numbered in the structure's order.", "The structure's stability wasn't tested in HSE06.", "The values leave out spin–orbit coupling.", "The remaining notes are on the crystal's structure and ground state.", "The gap in r²SCAN+rVV10 is typically 20 to 30% too narrow, by our tests.", "With spin–orbit coupling a gap in r²SCAN+rVV10 is usually too narrow, so it needn't be nearer the real one than the gap without."], "caution": "Some of these results are doubtful; see the notes after them.", "values": {"electronic_permittivity": 4.79, "refractive_index": 2.19, "principal_refractive_indices": [2.188, 2.19, 2.19], "birefringence": 0.002, "reflectance_below_the_gap": 0.139, "electronic_polarisability_Å3_per_formula_unit": 33.5, "electronic_permittivity_tensor": [[4.8, 0, 0], [0, 4.8, 0], [0, 0, 4.79]], "born_charges_e": [{"site": "Mg1", "mean": 2.04, "tensor": [[2.01, 0, 0], [0, 2.01, 0], [0, 0, 2.1]]}, {"site": "Mg2", "mean": 1.87, "tensor": [[1.87, 0, 0], [0, 1.87, 0], [0, 0, 1.88]]}, {"site": "Mg3", "mean": 1.88, "tensor": [[1.87, 0, 0], [0, 1.87, 0], [0, 0, 1.88]]}, {"site": "Mg4", "mean": 1.88, "tensor": [[1.89, 0, 0], [0, 1.89, 0], [0, 0, 1.87]]}, {"site": "Te1", "mean": -1.87, "tensor": [[-1.87, 0, 0], [0, -1.87, 0], [0, 0, -1.88]]}, {"site": "Te2", "mean": -1.88, "tensor": [[-1.88, 0, 0], [0, -1.88, 0], [0, 0, -1.89]]}, {"site": "Te3", "mean": -1.86, "tensor": [[-1.85, 0, 0], [0, -1.85, 0], [0, 0, -1.88]]}, {"site": "Se", "mean": -2.06, "tensor": [[-2.05, 0, 0], [0, -2.05, 0], [0, 0, -2.09]]}]}, "structure": {"cell": {"a": 4.46, "c": 43.801}, "sites": [["Mg", "3a", 0, 0, 0], ["Mg", "3a", 0, 0, 0.247], ["Mg", "3a", 0, 0, 0.4941], ["Mg", "3a", 0, 0, 0.741], ["Te", "3a", 0, 0, 0.1835], ["Te", "3a", 0, 0, 0.4305], ["Te", "3a", 0, 0, 0.9364], ["Se", "3a", 0, 0, 0.6824]], "relaxed_in": "r²SCAN+rVV10", "starting_structure": "a calculated one from the Alexandria database"}, "ground_state": {"method": "r²SCAN+rVV10", "program": "dft", "energy_above_hull_meV_per_atom": 26, "magnetic_order": "none"}, "notes_on_the_results": {"notes": ["The field's k-mesh was a little too coarse. So HSE06's response is corrected by two thirds of the change that r²SCAN shows from that mesh to a converged one, since HSE06's electronic permittivity changed by about that share in our tests. Uncorrected, the mean electronic permittivity is 4.65.", "The remaining notes are on the crystal's structure and ground state.", "Another structure of this formula, one from the Materials Project in space group P-4m2, lies 7 meV per atom below the crystal."]}, "run_times": {"this_property": ["HSE06 single point (8 atoms, 16 k-points): 16 s on 16 vCPUs (AMD EPYC).", "HSE06 DFPT permittivity and Born charges with their ground state (8 atoms, 16 k-points): 7.1 min on 16 vCPUs (AMD EPYC).", "r²SCAN DFPT permittivity and Born charges with their ground state (8 atoms, 16 k-points): 94 s on 4 vCPUs (AMD EPYC).", "r²SCAN DFPT permittivity and Born charges with their ground state (8 atoms, 100 k-points, further k-points of its own for the field's response): 26 s on 16 vCPUs (AMD EPYC).", "Together these used 2.2 vCPU-hours."]}}